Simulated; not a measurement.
{"formula": "CaSc5Au6", "space_group": "Immm", "property": "electric field gradients and quadrupole couplings", "method": {"name": "r²SCAN", "program": "dft", "known_error": "These runs use's own PAW data, which differ from the ground state's."}, "notes": ["The gradients are for atoms at rest. Vzz is the tensor's principal value of largest size. A coupling is the size of eQVzz/h, for the isotope's tabulated quadrupole moment Q (Stone, IAEA, INDC(NDS)-0833, 2021). A site's number counts its element's sites in the structure's order.", "Spin–orbit coupling is left out, which can move the gradients at and beside Au. In our tests it moved some heavy elements' by next to nothing, and Bi's in Bi₂Se₃ by over half."], "caution": "Some of these results are doubtful; see the notes after them.", "values": {"sites": {"Ca": {"Vzz_1e21_V_per_m2": -0.52, "asymmetry": 0.83, "isotope": "43Ca", "quadrupole_coupling_size_MHz": 0.512, "highest_NQR_line_MHz": 0.102}, "Sc1": {"Vzz_1e21_V_per_m2": 1.16, "asymmetry": 0.68, "isotope": "45Sc", "quadrupole_coupling_size_MHz": 6.15, "highest_NQR_line_MHz": 1.25}, "Sc2": {"Vzz_1e21_V_per_m2": -0.36, "asymmetry": 0.69, "isotope": "45Sc", "quadrupole_coupling_size_MHz": 1.91, "highest_NQR_line_MHz": 0.389}, "Sc3": {"Vzz_1e21_V_per_m2": 1.29, "asymmetry": 0.17, "isotope": "45Sc", "quadrupole_coupling_size_MHz": 6.84, "highest_NQR_line_MHz": 1.46}, "Au1": {"Vzz_1e21_V_per_m2": 10.3, "asymmetry": 0.65, "Vzz_axis": "along a", "isotope": "197Au", "quadrupole_coupling_size_MHz": 136, "highest_NQR_line_MHz": 72.9}, "Au2": {"Vzz_1e21_V_per_m2": 5.17, "asymmetry": 0.02, "Vzz_axis": "along its bonds to Ca and Sc", "isotope": "197Au", "quadrupole_coupling_size_MHz": 68.4, "highest_NQR_line_MHz": 34.2}}}, "structure": {"cell": {"a": 4.812, "b": 6.906, "c": 14.39}, "sites": [["Ca", "2a", 0, 0, 0], ["Sc", "2d", 0.5, 0, 0.5], ["Sc", "4i", 0, 0, 0.3302], ["Sc", "4j", 0.5, 0, 0.1609], ["Au", "4h", 0, 0.2257, 0.5], ["Au", "8l", 0, 0.267, 0.1757]], "relaxed_in": "r²SCAN", "starting_structure": "a calculated one from the Alexandria database"}, "ground_state": {"method": "r²SCAN", "program": "dft", "energy_above_hull_meV_per_atom": 21, "magnetic_order": "none"}, "notes_on_the_results": {"notes": ["By Löwdin's projections in the DFT code, Au1's d orbitals hold 9.61 electrons, and dxy + dx²−y² − (dxz + dyz)/2 − dz² is −0.01, with z along the axis of Vzz; Au2's d orbitals hold 9.61 electrons, and dxy + dx²−y² − (dxz + dyz)/2 − dz² is 0.00, with z along the axis of Vzz. These counts move charge from anions to cations, so they compare only between sites with like neighbours, and to about 0.03 electron. A positive imbalance makes Vzz more positive, but uneven p orbitals, which aren't counted, often outweigh it.", "The gradient at Au1 and Au2 is less sure than the known error says. Those of linear gold(I) were 11 to 38% too small, and those of square-planar gold(III) up to 1.9 mm/s off, most of all where the measured one is near zero.", "At Ca, Sc1, Sc2 and Sc3, a coarser mesh of k-points may change the gradient by up to a quarter, or by 0.04 × 10²¹ V/m² where it is small.", "Where the asymmetry is near 1, Vzz's sign and axis say little."]}, "run_times": {"this_property": ["r²SCAN single point with electric field gradients (12 atoms, 960 k-points): 2.9 min on 4 vCPUs (Intel Xeon).", "r²SCAN single point with electric field gradients on a coarser k-mesh as a check (12 atoms, 432 k-points): 42 s on 4 vCPUs (Intel Xeon).", "r²SCAN single point (12 atoms, 432 k-points): 16 s on 16 vCPUs (AMD EPYC).", "Together these used 18 vCPU-minutes."]}}